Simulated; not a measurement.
{"formula": "Tl2CuPdF6", "space_group": "I4/mmm", "property": "Bader charges", "method": {"name": "r²SCAN+U (U = 3 eV on Cu), with Bader's analysis of the density", "program": "our DFT code", "known_error": "In our tests on over 100 crystals, our DFT code's and VASP's mean charges of an element differed by 0.01 e in the median, and by about 0.3 e at most, in perchlorates, where our DFT code's match a calculation with all the electrons."}, "notes": ["A Bader charge is not an oxidation state: in a salt it's usually smaller, and in an alloy it also counts how the atoms share the space.", "Our own script averages the atoms' charges, and gives any maximum of the density on a bond between two like atoms of a non-metal or metalloid to those atoms.", "The values leave out spin–orbit coupling.", "The remaining notes are on the crystal's structure and ground state.", "r²SCAN+U can choose the wrong magnetic order, or give one to a crystal that really has none.", "Where Cu is beyond divalent, the gap and the moments can be false: r²SCAN with a U gave both to LaCuO₃, whose films are paramagnetic metals (Wang et al., arXiv:2504.07369, 2025).", "With a U, an order of the d orbitals can distort a crystal far more than it really does."], "caution": "The crystal's structure or ground state is in some doubt; see the notes after the results.", "structure": {"cell": {"a": 5.818, "c": 8.831}, "sites": [["Tl", "4d", 0, 0.5, 0.25], ["Cu", "2a", 0, 0, 0], ["Pd", "2b", 0, 0, 0.5], ["F", "4e", 0, 0, 0.2569], ["F", "8h", 0.2346, 0.2346, 0]], "relaxed_in": "r²SCAN+U (U = 3 eV on Cu)", "starting_structure": "a calculated one from the Open Quantum Materials Database"}, "values": {"mean_charges_e": {"Tl": 0.89, "Cu": 1.42, "Pd": 1.31, "F": -0.75}, "mean_basin_volumes_Å3": {"Tl": 25.3, "Cu": 8.8, "Pd": 13.9, "F": 12.7}}, "ground_state": {"method": "r²SCAN+U", "program": "our DFT code", "energy_above_hull_meV_per_atom": 10, "magnetic_order": "antiferromagnetic"}, "notes_on_the_results": {"notes": ["The remaining notes are on the crystal's structure and ground state.", "The crystal's relaxation began in space group Fm-3m with 10 atoms in the primitive cell, and didn't keep that symmetry.", "The crystal has moments on Pd, which has no U, and in our tests on such compounds the gap in r²SCAN+U was typically a third of HSE06's."]}, "run_times": {"this_property": ["Our DFT code, r²SCAN+U single point with Bader charges (20 atoms, 150 k-points, spin-polarised): 44 s on 16 vCPUs (Intel Xeon)."]}}